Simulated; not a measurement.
{"formula": "CuAlSnS4", "space_group": "Imma", "property": "Seebeck coefficient against doping and temperature", "of": {"carriers": "holes"}, "method": {"name": "Boltzmann equation at a constant relaxation time, on HSE06's bands with spin–orbit coupling, as our own script fitted them to its levels and r²SCAN's", "program": "The DFT code and BoltzTraP2 26.3.1", "known_error": "In our tests on 16 doped crystals with gaps under 1 eV in r²SCAN, it missed 66 measured coefficients by 20 μV/K in the median, and nine in ten by under 70."}, "notes": ["BoltzTraP2 interpolated the bands from 478 k-points that symmetry leaves distinct, and misses further points near the edges by about 3 meV.", "Each mass is that of one parabolic band with as many holes and the same conductivity or Seebeck coefficient.", "The values without an axis are for grains of all orientations side by side.", "While one sign of carrier conducts, the coefficient depends on how the relaxation time changes with energy, and not on its length. The second set of values has scattering in proportion to the density of states, which in doped crystals missed measurements by more, nearly always falling short, and sometimes had the wrong sign.", "Doping only moves the Fermi level in the static crystal's bands, which is crude at 10²¹ per cm³. Phonon drag and polarons are left out, and whether the crystal can be so doped or so heated isn't calculated.", "The remaining notes are on the crystal's structure and ground state.", "r²SCAN puts Cu's and Ag's filled d levels too high, so such a compound's gap is typically 0.6 to 1.1 eV too narrow, and can close."], "caution": "Some of these results are doubtful; see the notes after them.", "structure": {"cell": {"a": 7.151, "b": 7.288, "c": 10.189}, "sites": [["Cu", "4e", 0, 0.25, 0.6333], ["Al", "4c", 0.25, 0.25, 0.25], ["Sn", "4a", 0, 0, 0], ["S", "8h", 0, 0.0212, 0.2492], ["S", "8i", 0.2493, 0.25, 0.4903]], "relaxed_in": "r²SCAN", "starting_structure": "a calculated one from the Materials Project"}, "values": {"net_doping_per_cm3": [1e+18, 1e+19, 1e+20, 1e+21], "seebeck_coefficient_microvolt_per_K": {"300 K": [693, 495, 299, 117], "600 K": [761, 563, 365, 169], "900 K": [791, 596, 398, 200]}, "seebeck_coefficient_with_scattering_by_density_of_states_microvolt_per_K": {"300 K": [633, 435, 244, 90], "600 K": [727, 529, 332, 146], "900 K": [719, 570, 373, 178]}, "seebeck_coefficient_by_axis_microvolt_per_K": {"a": {"300 K": [698, 500, 304, 118], "600 K": [764, 565, 367, 171], "900 K": [794, 600, 401, 204]}, "b": {"300 K": [692, 494, 298, 121], "600 K": [766, 568, 370, 176], "900 K": [798, 603, 405, 207]}, "c": {"300 K": [690, 492, 296, 112], "600 K": [754, 556, 358, 161], "900 K": [782, 587, 389, 191]}}, "conductivity_over_relaxation_time_1e18_per_ohm_m_s": {"300 K": [0.035, 0.35, 3.5, 31], "600 K": [0.029, 0.29, 2.9, 26], "900 K": [0.024, 0.24, 2.4, 22]}, "conductivity_over_relaxation_time_by_axis_1e18_per_ohm_m_s": {"a": {"300 K": [0.033, 0.33, 3.3, 31], "600 K": [0.028, 0.28, 2.8, 26], "900 K": [0.024, 0.24, 2.3, 22]}, "b": {"300 K": [0.032, 0.32, 3.2, 28], "600 K": [0.027, 0.27, 2.7, 25], "900 K": [0.023, 0.23, 2.3, 22]}, "c": {"300 K": [0.04, 0.4, 4.0, 35], "600 K": [0.032, 0.32, 3.2, 29], "900 K": [0.026, 0.26, 2.5, 23]}}, "undoped_seebeck_coefficient_microvolt_per_K": {"900 K": -265}, "undoped_seebeck_coefficient_with_scattering_by_density_of_states_microvolt_per_K": {"900 K": -800}, "undoped_seebeck_coefficient_by_axis_microvolt_per_K": {"a": {"900 K": -263}, "b": {"900 K": -229}, "c": {"900 K": -296}}, "undoped_conductivity_over_relaxation_time_1e18_per_ohm_m_s": {"900 K": 0.0022}, "undoped_conductivity_over_relaxation_time_by_axis_1e18_per_ohm_m_s": {"a": {"900 K": 0.0022}, "b": {"900 K": 0.002}, "c": {"900 K": 0.0025}}, "undoped_carriers_of_each_sign_per_cm3": {"900 K": 3e+16}, "fermi_level_below_the_valence_band_top_eV": {"300 K": [-0.14, -0.08, -0.02, 0.06], "600 K": [-0.34, -0.23, -0.1, 0.03], "900 K": [-0.56, -0.39, -0.21, -0.01]}, "conductivity_mass_in_electron_masses": {"300 K": [0.8, 0.8, 0.81, 0.9], "600 K": [0.98, 0.98, 0.98, 1.1], "900 K": [1.2, 1.2, 1.2, 1.3]}, "seebeck_mass_in_electron_masses": {"300 K": [4.7, 4.7, 4.7, 4.3], "600 K": [4.0, 4.0, 3.9, 3.6], "900 K": [3.4, 3.4, 3.4, 3.2]}, "highest_power_factor_over_relaxation_time_1e10_W_per_m_K2_s": {"300 K": 48, "600 K": 76, "900 K": 89}, "doping_at_that_power_factor_per_cm3": {"300 K": 5e+20, "600 K": 9e+20, "900 K": 1e+21}, "seebeck_coefficient_at_that_power_factor_microvolt_per_K": {"300 K": 163, "600 K": 182, "900 K": 200}, "gap_of_these_bands_eV": 1.46}, "ground_state": {"method": "r²SCAN", "program": "dft", "energy_above_hull_meV_per_atom": 0, "magnetic_order": "none"}, "notes_on_the_results": {"notes": ["The bands are r²SCAN's, corrected by a fit to HSE06's own levels at 60 k-points. Near the edges the fit misses a point that is left out of it by about 20 meV, on average.", "The bands have a gap of 1.46 eV, against a gap of 0.85 eV in r²SCAN with spin–orbit coupling.", "Within 0.3 eV of their top, the valence bands have maxima at a point near k = (0.22, 0.18, 0.4) (8 valleys), at a point near k = (0.43, 0, 0) (2 valleys, 0.02 eV lower), at a point near k = (0, 0.33, 0) (2 valleys, 0.03 eV lower) and at the zone-boundary point k = (0, 0.5, 0.5) (2 valleys, 0.27 eV lower). Here k is in the reciprocal axes of the conventional cell. Near the valence band's top the fit misses one of HSE06's own levels by 28 meV, so a valley there may be only the fit's, and the holes' masses and coefficients may be well off. Valleys with a barrier of under 15 meV between them count as one.", "At 900 K and light doping, the undoped crystal's own electrons and holes shrink the second set's values, which then hang on the gap.", "The undoped values hang on the gap, and the coefficient above all on the assumption that electrons and holes have the same relaxation time. At 900 K they hold only for a perfect crystal, since a real one's defects can outnumber so few carriers. At 900 K the coefficient can be tens of μV/K off, since the sums count no state over 18 kT from the Fermi level. At 300 and 600 K the gap is too wide for the sums to give them.", "The highest power factor is sought among the dopings of 10¹⁷ to 10²¹ per cm³ that give the coefficient the carriers' own sign, and leave the Fermi level within 0.5 eV of the gap. At 900 K it is still rising at one of those limits."]}, "run_times": {"this_property": ["r²SCAN+SOC single point with band energies, 10 runs (14 atoms, 4×4×4 k-mesh): from 8 s (bands at 7 k-points) to 44 s (bands at 87 k-points) on 16 vCPUs, summing to 4.2 min.", "Gaussian-process model of a hybrid's correction to the bands, 5 runs: 3 to 4 s each on 4 vCPUs, summing to 16 s.", "HSE06+SOC single point with band energies, 4 runs (14 atoms, 16 k-points, light settings): from 69 s (bands at 12 k-points) to 1.8 min (bands at 18 k-points) on 16 vCPUs (AMD EPYC), summing to 5.5 min.", "BoltzTraP2, band interpolation and Boltzmann transport (14 atoms, 13 bands, 478 irreducible k-points): 12 s on 4 vCPUs (AMD EPYC).", "BoltzTraP2, band interpolation and search for valleys (14 atoms, 13 bands, 478 irreducible k-points): 10 s on 4 vCPUs (AMD EPYC).", "Together these used 2.6 vCPU-hours."]}}